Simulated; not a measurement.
{"fragment": "CH3N", "formula": "CH3N", "face": "CoSi₂(110)", "about": "Part of a network of reactions for the thermal atomic layer deposition of CoSi2 on itself. The slab was cut from the crystal at rev-vdW-DF2's lattice (a = 5.349 Å), and is 7.6 Å thick, with its lowest 60% of atoms held and Co and Si outermost. In rev-vdW-DF2 its surface energy is 16% above that of the lowest face that was tried, (111), at chemical potentials midway between those of the film's equilibria with its two neighbouring solids. In rev-vdW-DF2's tests of this slab with Cl, CO and an adatom, a finer k-mesh than the energies' moved an energy of adsorption by up to 0.03 eV (1.8%), a wider cell (where the site was the same) by 0.02 eV (1.3%), and more held layers by 0.03 eV (1.8%), where the percentages are of those energies' mean size.", "method": "Plane-wave PAW DFT. rev-vdW-DF2 made the structures and vibrations, from starts that learned potentials proposed, and r²SCAN+rVV10, optB88-vdW and RPBE are single points on those structures. optB88-vdW is close kin to rev-vdW-DF2, so their agreement shows little, and RPBE has no dispersion, so it binds large fragments too weakly. A star marks what is adsorbed. Each fragment is alone in its cell on a clean face, where a film that grows is crowded and rough. Energies are electronic, with no zero-point energy unless they say so. The slab is Co30Si60, with its lowest 54 atoms held, in a cell of 1.21 nm² by 22.5 Å, with a dipole correction. Its k-mesh is 2×2 shifted for structures and 3×3 shifted for energies, which are extrapolated from a Gaussian smearing of 0.2 eV. Each energy had a search for lower electronic states. rev-vdW-DF2's also tested for a magnet, and the other methods have spin only where it found one. Free molecules and solids were relaxed in rev-vdW-DF2 too, in cells and meshes of their own, and each method has one cutoff for them and the slab. Atoms count as bonded within 1.22 times the sum of their covalent radii plus 0.1 Å, and hollows of different stacking aren't told apart. Wavenumbers are with the slab held still, so by the reduced mass the stretch of a bond to one of its atoms is too low, by up to about half where that atom is much the lighter.", "search": "The learned potential PET-MAD relaxed 40 starts, which were made by docking it at random sites. It then tried 16 changes to the lowest. Another learned potential relaxed 96 more starts. DFT relaxed 2 of the proposed structures.", "known_errors": ["Against 9 binding energies of H, O and small molecules on Ru, Rh and Ir, derived from measurements, the mean absolute error was 0.33 eV (29% of the mean size) in rev-vdW-DF2, 0.49 (43%) in r²SCAN+rVV10, 0.33 (29%) in optB88-vdW and 0.29 (25%) in RPBE. In rev-vdW-DF2, all of them were too strong. RPBE's error is mostly that of NH₃ and two alkanes, which it binds too weakly or not at all. In rev-vdW-DF2, 7 differences between them of over 0.2 eV (0.61 on average) were 25% off, and 100% had the right sign. So rev-vdW-DF2 missed our pass mark (0.2 eV and 25%, with differences under 50% off and 85% right in sign). Trends between faces are barely tested. No measured case had a halogen, a precursor or a large ligand, or was on Mo or a compound.", "A random 75 early fragments were searched again, about three times as hard and from another seed. In rev-vdW-DF2 that found a state over 0.1 eV lower (3% of a mean formation energy) in 6 of them, by at most 0.8 eV. The larger ones among them had had about 50 to 65 starts on PET-MAD, where later ones have 112."], "first_starts_that_became_something_else_on_PET-MAD": {"HCN* + 2 H*": 1}, "formation_energy_eV": {"reaction": "CH4(g) + NH3(g) → CH3N* + 2 H2(g)", "rev-vdW-DF2": 0.09, "r²SCAN+rVV10": 0.17, "optB88-vdW": -0.01, "RPBE": 0.78, "range": "0.79 eV, 301% of their mean size (0.18 eV without RPBE)", "signs": "too near zero to tell"}, "in_rev-vdW-DF2": {"bonded": "N to 2 Si", "bonds_to_the_slab_Å": {"N5–Si(s)": [1.75, 1.76]}, "own_bonds_Å": {"C1–H2": 1.1, "C1–H3": 1.1, "C1–H4": 1.1, "C1–N5": 1.46}, "bader_charge_e": -1.43, "bader_charges_e": {"C1": 0.35, "H2": 0.01, "H3": 0.01, "H4": 0.01, "N5": -1.82}, "work_function_eV": {"clean": 5.09, "with_it": 4.79}, "largest_move_of_a_slab_atom_Å": 0.06, "wavenumbers_cm-1": "8 67 175 234 424 588 1082 1109 1124 1397 1430 1444 2918 2976 3000", "poses_and_their_eV_above_it_on_the_structures_mesh": [["N to 2 Si", 0.0], ["N to 1 Co and 2 Si", 0.77]], "structure_Å": "C1 0.00 0.00 2.59; H2 -1.01 -0.24 2.96; H3 0.29 0.98 2.99; H4 0.70 -0.76 2.97; N5 0.00 0.02 1.13; Si(s) -1.25 -0.43 -0.02; Si(s) 1.26 0.46 -0.02"}, "run_times": ["a search for a fragment's poses with the learned potential PET-MAD (95 atoms): 383 s on 16 vCPUs (Intel Xeon).", "relaxations with a learned potential, and not DFT (95 atoms): 9 s on one shared H100.", "rev-vdW-DF2 relaxation of a slab, 3 runs (90 to 95 atoms): 25 to 132 s each on 16 vCPUs (AMD EPYC).", "rev-vdW-DF2 single point on a slab, with a search for lower electronic states, 3 runs (90 to 95 atoms): 28 to 309 s each on 16 vCPUs (AMD EPYC).", "r²SCAN+rVV10 single point on a slab, with a search for lower electronic states, 2 runs (90 to 95 atoms): 234 to 266 s each on 16 vCPUs (Intel Xeon).", "optB88-vdW single point on a slab, with a search for lower electronic states, 2 runs (90 to 95 atoms): 44 to 46 s each on 16 vCPUs (AMD EPYC, Intel Xeon).", "RPBE single point on a slab, with a search for lower electronic states, 2 runs (90 to 95 atoms): 39 to 50 s each on 16 vCPUs (AMD EPYC, Intel Xeon).", "rev-vdW-DF2 force constants of an adsorbate by finite differences in the DFT code (95 atoms): 793 s on 16 vCPUs (Intel Xeon)."]}